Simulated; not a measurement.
{"formula": "Ag2RuF6", "space_group": "P4/mnc", "property": "altermagnetism and spin splitting", "method": {"name": "r²SCAN", "program": "dft", "known_error": "Its classing of a given order agreed with a second analysis for all 137 antiferromagnets in our tests, and r²SCAN overstated the largest splitting by 40% in the one metal that we set against photoemission (Yang et al., arXiv:2405.12575)."}, "notes": ["These values belong to the calculated collinear order, which may well not be the real one, and another order would have others.", "In the calculated order, spins are opposed in all of the Ru–Ru pairs at 5.65 Å and in none at 5.86 Å. The real crystal's pattern can be another.", "The remaining notes are on the crystal's structure and ground state.", "r²SCAN can choose the wrong magnetic order, or give one to a crystal that really has none."], "caution": "Some of these results are doubtful; see the notes after them.", "values": {"is_altermagnet": true, "largest_spin_moment_within_a_sphere_μB": 1.13, "wave_type": "g", "mean_splitting_in_the_top_1_eV_of_filled_states_eV": 0.003, "mean_splitting_in_the_bottom_1_eV_of_empty_states_eV": 0.005, "largest_splitting_in_those_filled_states_eV": 0.029, "is_clearly_below_other_sorts_of_order": false, "best_other_order_less_best_altermagnet_meV_per_magnetic_atom": 0.7}, "structure": {"cell": {"a": 5.857, "c": 7.698}, "sites": [["Ag", "4d", 0, 0.5, 0.25], ["Ru", "2a", 0, 0, 0], ["F", "4e", 0, 0, 0.244], ["F", "8h", 0.1482, 0.2989, 0]], "relaxed_in": "r²SCAN", "starting_structure": "a calculated one from the Alexandria database"}, "ground_state": {"method": "r²SCAN", "program": "dft", "energy_above_hull_meV_per_atom": 32, "magnetic_order": "antiferromagnetic"}, "notes_on_the_results": {"notes": ["It is an altermagnet, of g-wave type. No translation or inversion takes one spin's atoms to the other's, but a twofold rotation does. So the two spins' bands are split, with a sign that changes across four surfaces through Γ. Of the orders that were searched, the best that isn't an altermagnet lies within 1 meV per Ru of it, which is too close to rank. That compares the best order of each sort on the structure and k-points of the search's rougher runs, and so leaves out what each gains by relaxing. An order that alternates from cell to cell is no altermagnet. For each of the 5 distinct ways to double the cell, the one that is most like this order was also run, with no atom moved from this order's own relaxed structure. The lowest of those, which alternates across the (111) planes, lies within 1 meV per Ru of it, which is too close to rank. The energy that is given for the best other order counts the lowest of the doubled cells too.", "The splittings leave out spin–orbit coupling, and are between each band and the same band of the other spin at its k-point. A mean splitting is over a mesh of 251 k-points that is skewed to keep off the planes where symmetry allows no splitting. The largest splitting found in the top 1 eV of the filled states is 0.029 eV, between −0.99 and −0.96 eV from the valence top, at a point near k = (0.33, 0.22, 0.43). Bands are paired in order of energy, which understates a splitting where they cross. Here k is in the reciprocal axes of the conventional cell.", "The remaining notes are on the crystal's structure and ground state.", "The crystal lies 32 meV per atom above another structure of this formula, one from OQMD in space group P4_2/mnm.", "Without a U, the gap in r²SCAN of a compound with moments on an open d shell can be several times too narrow.", "The ground state leaves out spin–orbit coupling, which is strong on Ru, and can change or remove the moments, and with them the order and any gap."]}, "run_times": {"this_property": ["r²SCAN single point with band energies (18 atoms, 150 k-points, bands at 125 k-points, spin-polarised): 53 s on 16 vCPUs (Intel Xeon).", "r²SCAN single point (18 atoms, 64 k-points, spin-polarised): 21 s on 4 vCPUs (Intel Xeon).", "r²SCAN single point, 5 runs (36 atoms, 32 k-points, spin-polarised): 14 to 22 s each on 16 vCPUs, summing to 86 s.", "Together these used 38 vCPU-minutes."]}}